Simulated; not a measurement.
{"molecule": "AlCl3(OH2)", "what": "The cross section and rate for the ionisation of aquatrichloroaluminium by electrons, with its polarisability, in the gas", "formula": "H2AlCl3O", "ligands": {"OH2": "aqua"}, "about": "Each species is calculated as one molecule in vacuum, in its lowest form found. Molecules are chosen to fill series, and some have never been made.", "series": ["The ions of MCl3(OH2), in the gas", "The ions of Al(OH2)X3, in the gas", "The ions of AlCl3L (L neutral), in the gas", "The ions of AlClₙ(OH2), in the gas"], "method": {"structure": "The lowest form found of the neutral, a singlet, from starts that the learned potential OrbMol-v2 proposed. It was relaxed in ωB97X-D3(BJ), in PySCF.", "cross_section": "The binary-encounter-Bethe (BEB) model of Kim and Rudd (Phys. Rev. A 50, 3954), a formula with no fitted constant, on the binding and kinetic energies of Hartree–Fock orbitals from PySCF 2.15.1. Those are in def2-TZVP. The level with the largest share (95%) of the orbital that ωB97X-D3(BJ)'s ion lacks is moved to ωB97M-V's vertical ionisation energy, as is any that lies above that, and the others keep Hartree–Fock's energies, which are often too deep. The rates depend strongly on those levels, so they're rougher than the peak. It's the total over all the ions that a collision gives, but leaves out excitation followed by autoionisation. Orbitals of like energies are listed together. Atoms beyond Ne have that basis uncontracted, and SBKJC core potentials, after Huo and Kim (Chem. Phys. Lett. 319, 576). Ionisation from those cores is left out.", "on_G₀W₀'s_levels": "The same sum, on ωB97X-D3(BJ)'s orbitals in that basis, with their binding energies from PySCF's G₀W₀ (density-fitted, by analytic continuation), and with no level moved. Each estimates a band of the photoelectron spectrum, without spin–orbit coupling, though beyond about 20 eV a real band often breaks up into satellites. Levels that DFT puts deeper than 40 eV only keep DFT's energies, and are marked so. A level's make-up is Löwdin's, in the free atoms' orbitals.", "dipole_and_polarisability": "ωB97M-V without its VV10 term, in PySCF, with all electrons in x2c-TZVPPall and diffuse functions. The polarisability is the electronic part alone, from the dipole in small static fields."}, "checks_against_measurements": ["On 13 measured peak cross sections of main-group molecules (etchants, CO2 and halides of Si, Ga, Ge and Sn), BEB on Hartree–Fock's levels is off by a mean of 1.54 Å² (20.6%), and it misses the limits that were set beforehand (20% in values, 50% in their differences, and 85% of those with the right sign). Its mean signed error is -9.8%, and its largest is 3.71 Å². Its differences between related molecules are 38% off, and 10 of the 11 that are clearly not zero have the right sign. On those 13, BEB on G₀W₀'s levels is off by 22.7%, and misses the limits too. On 7 more (alcohols, oxides of nitrogen and C2H2), which are too few to judge, the two are off by 12.5% and 20.6%, or 16.1% and 19.5% with a rough value for SiMe4.", "The rates, and the cross sections away from the peak, aren't checked.", "On 240 measured photoelectron bands up to 20 eV, of 50 small closed-shell molecules with no metal (matched in order), G₀W₀ is off by a mean of 0.24 eV (1.6%) and at most 1.0 eV, which passes the limit of 3% that was set beforehand. On 58 measured first bands of closed shells, many with heavy atoms, G₀W₀ is off by a mean of 0.15 eV (1.3%) and at most 0.5 eV, which passes the limit of 3% that was set beforehand. Radicals' aren't checked.", "On 16 measured polarisabilities (of hydrides, halides, three metallocenes and OsO4), ωB97M-V is off by a mean of 0.31 Å³ (3.6%), which passes the limit of 6% that was set beforehand, as do its trends. It had no case like this one, so this counts as unchecked."], "vertical_ionisation_energy_eV": {"ωB97M-V": 11.18, "PBE0-D3(BJ)": 10.7, "r²SCAN-D4": 10.42, "B2GP-PLYP-D3(BJ)": 11.23, "CCSD(T)": 11.38}, "Hartree–Fock_orbitals_[binding_eV,kinetic_eV,electrons]": [[12.0, 24.0, 2, "moved to the ionisation energy"], [12.4, 23.3, 4], [12.8, 22.8, 6], [14.0, 22.3, 4], [15.6, 23.0, 2], [18.3, 58.4, 2], [20.7, 52.5, 2], [23.3, 49.7, 2], [29.0, 14.6, 4], [29.6, 13.5, 2], [40.6, 71.7, 2], [563.2, 794.3, 2]], "BEB_cross_section_Å²": {"12 eV": 0.0965, "15 eV": 1.64, "20 eV": 5.02, "30 eV": 9.48, "50 eV": 13.1, "70 eV": 13.8, "100 eV": 13.3, "200 eV": 10.4, "500 eV": 6.0, "1000 eV": 3.61}, "its_peak": {"eV": 72, "Å²": 13.8}, "BEB_rate_coefficient_for_Maxwellian_electrons_m³_per_s": {"kT = 2 eV": {"value": 2.1e-16, "with_the_methods'_highest_and_lowest_ionisation_energies": [2e-16, 2.5e-16]}, "kT = 3 eV": {"value": 2.2e-15, "with_the_methods'_highest_and_lowest_ionisation_energies": [2.2e-15, 2.4e-15]}, "kT = 5 eV": {"value": 1.7e-14, "with_the_methods'_highest_and_lowest_ionisation_energies": [1.7e-14, 1.8e-14]}, "kT = 10 eV": {"value": 9.4e-14, "with_the_methods'_highest_and_lowest_ionisation_energies": [9.3e-14, 9.7e-14]}}, "on_G₀W₀'s_levels": {"G₀W₀_levels_[binding_eV,kinetic_eV,electrons,make-up]": [[11.4, 24.3, 2, "100% Cl 3p"], [11.8, 23.7, 4, "98% Cl 3p"], [12.2, 23.2, 6, "94% Cl 3p"], [13.4, 22.7, 4, "88% Cl 3p"], [14.7, 26.0, 2, "68% Cl 3p"], [16.5, 55.3, 2, "82% O 2p"], [19.1, 51.9, 2, "77% O 2p"], [22.1, 50.5, 2, "71% O 2p, 26% H 1s"], [24.7, 14.8, 4, "85% Cl 3s"], [25.1, 13.6, 2, "84% Cl 3s"], [35.8, 72.1, 2, "71% O 2s, 22% H 1s"], [526.5, 793.8, 2, "100% O 1s", "DFT's"]], "BEB_cross_section_Å²": {"12 eV": 0.0953, "15 eV": 2.14, "20 eV": 5.82, "30 eV": 10.7, "50 eV": 14.6, "70 eV": 15.2, "100 eV": 14.5, "200 eV": 11.2, "500 eV": 6.46, "1000 eV": 3.88}, "its_peak": {"eV": 69, "Å²": 15.2}, "BEB_rate_coefficient_for_Maxwellian_electrons_m³_per_s": {"kT = 2 eV": 2.7e-16, "kT = 3 eV": 2.7e-15, "kT = 5 eV": 2e-14, "kT = 10 eV": 1.1e-13}, "agreement": "Its first level, at 11.42 eV, is 2% above ωB97M-V's vertical ionisation energy without its spin–orbit shift. Its peak is 10% above that on Hartree–Fock's levels, and its rate at kT = 3 eV is 22% above theirs."}, "in_ωB97M-V": {"dipole_moment_D": 5.12, "mean_polarisability_Å³": 10.6}, "atoms_in_ωB97X-D3(BJ)_Å": "Al 0.000 0.000 0.000; Cl 1.022 -1.436 -1.158; Cl -0.988 1.520 -1.038; Cl -0.881 -0.649 1.803; O 1.574 0.845 0.785; H 1.566 0.802 1.752; H 2.397 0.453 0.462", "run_times": ["ωB97X-D3(BJ) relaxations of a neutral species, with its vibrations, and its single points in four functionals and with spin–orbit coupling, and its ions at that structure, its Hartree–Fock orbitals and its dipole in small fields, in PySCF (7 atoms): 436 s on 4 vCPUs (Intel Xeon).", "ωB97X-D3(BJ) single points of a neutral and its cation, with the neutral's Hartree–Fock orbitals and G0W0 levels, in PySCF (7 atoms): 80 s on 4 vCPUs (AMD EPYC)."]}